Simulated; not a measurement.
{"formula": "C16H28Cl6MnN4", "space_group": "P-1", "property": "band gap and magnetic moments under pressure", "method": {"name": "r²SCAN+rVV10, from cells of slightly less and more volume with the shape and atoms relaxed, at 0 K", "program": "dft", "known_error": "In our tests of r²SCAN on nine mostly stiff crystals without moments, the gap's dE/d ln V was on average 1.0 eV from the measured one and its dE/dP 7 meV per GPa, though a soft crystal's error per GPa can be many times that, and those tests say nothing of a magnet's slopes."}, "notes": ["Its molecules, chains or layers are only weakly bound to one another, so the modulus, and any slope per GPa, is rough.", "The remaining notes are on the crystal's structure and ground state.", "Without a U, the gap in r²SCAN+rVV10 of a compound with moments on an open d shell can be several times too narrow.", "r²SCAN+rVV10 can choose the wrong magnetic order, or give one to a crystal that really has none."], "caution": "Some of these results are doubtful; see the notes after them.", "structure": {"cell": {"a": 7.429, "b": 8.263, "c": 10.434, "alpha": 101.92, "beta": 99.7, "gamma": 112.48}, "sites": [["N", "2i", 0.1769, 0.4127, 0.8314], ["N", "2i", 0.4203, 0.9712, 0.8162], ["H", "2i", 0.0891, 0.4134, 0.2546], ["H", "2i", 0.1071, 0.2799, 0.8357], ["H", "2i", 0.0922, 0.8795, 0.5305], ["H", "2i", 0.1196, 0.4929, 0.8841], ["H", "2i", 0.206, 0.321, 0.637], ["H", "2i", 0.2479, 0.5532, 0.6885], ["H", "2i", 0.2671, 0.9283, 0.805], ["H", "2i", 0.3286, 0.4688, 0.8815], ["H", "2i", 0.3612, 0.9364, 0.287], ["H", "2i", 0.3792, 0.2202, 0.4192], ["H", "2i", 0.4393, 0.5029, 0.3759], ["H", "2i", 0.433, 0.1219, 0.6782], ["H", "2i", 0.4672, 0.8759, 0.8417], ["H", "2i", 0.4944, 0.0879, 0.8981], ["Mn", "1a", 0, 0, 0], ["C", "2i", 0.0663, 0.6408, 0.3851], ["C", "2i", 0.1504, 0.4146, 0.6869], ["C", "2i", 0.1654, 0.5349, 0.3423], ["C", "2i", 0.1685, 0.7964, 0.4974], ["C", "2i", 0.3642, 0.5855, 0.4119], ["C", "2i", 0.3673, 0.8459, 0.5692], ["C", "2i", 0.4652, 0.7395, 0.5256], ["C", "2i", 0.4749, 0.0125, 0.6915], ["Cl", "2i", 0.0111, 0.0218, 0.244], ["Cl", "2i", 0.1419, 0.7644, 0.9953], ["Cl", "2i", 0.3696, 0.2659, 0.0726]], "relaxed_in": "r²SCAN+rVV10", "starting_structure": "a measured one from the Crystallography Open Database"}, "values": {"gap_slope_with_pressure_meV_per_GPa": -53.7, "gap_slope_with_log_volume_eV": 1.03, "least_direct_gap_slope_with_log_volume_eV": 0.95, "log_moment_slope_with_log_volume": 0.0, "hydrostatic_bulk_modulus_GPa": 19.2}, "ground_state": {"method": "r²SCAN+rVV10", "program": "dft", "energy_above_hull_meV_per_atom": 107, "band_gap_eV": 2.95, "magnetic_order": "ferromagnetic", "kind_of_order_is_decided_in_this_method": false}, "notes_on_the_results": {"notes": ["With 2% less and more volume (steps of 0.02 in ln V), and the shape and atoms relaxed, in the same magnetic order, the pressure changes by +0.41 and −0.36 GPa, which is a bulk modulus of 19.2 GPa. Each 1% of volume changes a by 0.31%, b by 0.53% and c by 0.31%, and the angles too.", "The r²SCAN+rVV10 gap changes by −22 meV when squeezed and by +20 meV when stretched, so dE/d ln V is 1.03 eV and dE/dP is −53.7 meV per GPa.", "The least direct gap changes by −20 meV when squeezed and by +18 meV when stretched, so its dE/d ln V is 0.95 eV and its dE/dP is −49.7 meV per GPa.", "The integral of the spin density's size, which is 0.09 μB per atom, changes by 0.00% when squeezed and by 0.00% when stretched, so d ln m/d ln V is 0.00. The net moment doesn't change.", "A slope of under 1 eV in the volume is within the method's error, so even its sign is unsure.", "The remaining notes are on the crystal's structure and ground state.", "The magnetic order is undecided, since the lowest states are too close to rank with confidence. The spins lie 7.4 Å or more apart and hardly couple, so they would be paramagnetic at all but the lowest temperatures."]}, "run_times": {"this_property": ["r²SCAN+rVV10 relaxation in a fixed cell, 11 runs (55 atoms, 100 k-points, spin-polarised): from 77 s (1 step) to 5.8 min (9 steps) on 16 vCPUs (Intel Xeon), summing to 39 min.", "r²SCAN+rVV10 single point with band energies, 3 runs (55 atoms, 100 k-points, bands at 55 k-points, spin-polarised): 68 to 86 s each on 16 vCPUs (Intel Xeon), summing to 3.9 min.", "Together these used 11 vCPU-hours."]}}